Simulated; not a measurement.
{"formula": "PdF2", "space_group": "P2_1/c", "property": "electric field gradients and quadrupole couplings", "method": {"name": "r²SCAN+rVV10", "program": "dft", "known_error": "In our tests on 74 crystals, 83 quadrupole couplings of various elements lay typically 10% from the measured ones, and within 25% four times in five, though small ones can be far off."}, "notes": ["The gradients are for atoms at rest. Vzz is the tensor's principal value of largest size."], "caution": "Some of these results are doubtful; see the notes after them.", "structure": {"cell": {"a": 4.103, "b": 3.761, "c": 5.624, "beta": 111.98}, "sites": [["Pd", "2a", 0, 0, 0], ["F", "4e", 0.272, 0.2358, 0.8178]], "relaxed_in": "r²SCAN+rVV10", "starting_structure": "a calculated one from the Open Quantum Materials Database"}, "values": {"sites": {"Pd": {"Vzz_1e21_V_per_m2": null}, "F": {"Vzz_1e21_V_per_m2": -14.4, "asymmetry": 0.93, "Vzz_axis": "at 89° to its shortest bond (to Pd)"}}}, "ground_state": {"method": "r²SCAN+rVV10", "program": "dft", "energy_above_hull_meV_per_atom": 74, "magnetic_order": "none"}, "notes_on_the_results": {"notes": ["In 10²¹ V/m², Vzz comes out as −31.5 (asymmetry 0.05) at Pd. That isn't given as a value, since it's what is left of large parts that cancel, on which our codes have disagreed.", "By Löwdin's projections, F's p orbital along the axis of Vzz holds 1.98 electrons, and the two across it 1.79 each on average. These counts move charge from anions to cations, so they compare only between sites with like neighbours, and to about 0.03 electron. In our tests an imbalance of under 0.2 electron followed the gradient poorly.", "Where the asymmetry is near 1, Vzz's sign and axis say little.", "The remaining notes are on the crystal's structure and ground state.", "The crystal lies 74 meV per atom above another structure of this formula, a measured one (COD 1008246) in space group Pa-3.", "Another structure of this formula, a measured one (COD 2310524) in space group P4_2/mnm, lies 56 meV per atom below the crystal.", "In our tests on compounds of Rh, Ir, Pd, Pt or Au with oxygen or a halogen, so narrow a gap in r²SCAN+rVV10 was typically 45 to 65% narrower than HSE06's, which may itself be too wide."]}, "run_times": {"this_property": ["r²SCAN+rVV10 single point with electric field gradients (6 atoms, 490 k-points): 10 s on 4 vCPUs (AMD EPYC).", "r²SCAN+rVV10 single point (6 atoms, 490 k-points): 14 s on 4 vCPUs (AMD EPYC).", "Together these used 96 vCPU-seconds."]}}